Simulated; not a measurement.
{"formula": "Na5Fe2(CO3)2(PO4)2", "space_group": "Pm", "property": "band gap", "method": {"name": "HSE06, without phonons or spin–orbit coupling", "program": "dft", "known_error": "In our tests on 44 magnetic insulators of 3d metals, HSE06 missed the measured gap, mostly an edge of absorption, by 0.7 eV on average, and was usually too wide."}, "notes": ["Whether the gap is direct is judged in the zone of the magnetic cell, which is twice as large as the crystal's primitive cell and folds its bands.", "The remaining notes are on the crystal's structure and ground state.", "r²SCAN+U can choose the wrong magnetic order, or give one to a crystal that really has none."], "values": {"band_gap_eV": 1.21, "gap_type": "indirect, but nearly direct", "least_direct_gap_eV": 1.23, "sizes_of_the_largest_moments_within_atomic_spheres_μB": {"Fe": 4.03}}, "structure": {"cell": {"a": 5.137, "b": 6.549, "c": 8.946, "beta": 90.61}, "sites": [["Na", "1a", 0, 0, 0], ["Na", "2c", 0.0087, 0.2549, 0.6773], ["Na", "2c", 0.5183, 0.2474, 0.1711], ["Fe", "1a", 0.5489, 0, 0.5655], ["Fe", "1b", 0.9805, 0.5, 0.277], ["C", "1a", 0.4915, 0, 0.8584], ["C", "1b", 0.0318, 0.5, 0.9987], ["P", "1a", 0.0665, 0, 0.3393], ["P", "1b", 0.4787, 0.5, 0.5008], ["O", "1a", 0.2846, 0, 0.7761], ["O", "1a", 0.3657, 0, 0.3495], ["O", "1a", 0.4747, 0, 0.0013], ["O", "1a", 0.7163, 0, 0.7955], ["O", "1a", 0.9464, 0, 0.4941], ["O", "1b", 0.0647, 0.5, 0.8611], ["O", "1b", 0.1779, 0.5, 0.4667], ["O", "1b", 0.2257, 0.5, 0.0961], ["O", "1b", 0.6156, 0.5, 0.3465], ["O", "1b", 0.8051, 0.5, 0.0619], ["O", "2c", 0.5506, 0.3094, 0.5888], ["O", "2c", 0.9762, 0.1884, 0.2457]], "relaxed_in": "r²SCAN+U (U = 2.5 eV on Fe)", "starting_structure": "a calculated one from the Materials Project"}, "ground_state": {"method": "r²SCAN+U", "program": "dft", "energy_above_hull_meV_per_atom": 7, "band_gap_eV": 0.72, "magnetic_order": "antiferromagnetic"}, "run_times": {"this_property": ["HSE06 single point with band energies, 2 runs (50 atoms, 12 k-points, bands at 4 k-points, spin-polarised): 2.6 to 5.0 min each on 32 vCPUs (Intel Xeon).", "PBEsol+U single point, 2 runs (50 atoms, 6 k-points, spin-polarised): 37 to 50 s each on 4 vCPUs (Intel Xeon).", "PBEsol+U search for the lowest filling of the orbitals (50 atoms, 6 k-points, spin-polarised, light settings): 6.5 min on 4 vCPUs (Intel Xeon).", "Together these used 4.6 vCPU-hours."]}}